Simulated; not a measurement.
{"material": "amorphous Al₇₀Hf₃₀ oxynitride with 39% N", "family": "amorphous high-κ oxides", "design": {"base": "Al", "second": "Hf", "second_percent": 30, "third": null, "third_percent": 0, "fourth": null, "fourth_percent": 0, "nitrogen": 39}, "nominal_atomic_percent": {"Al": 29.4, "Hf": 12.6, "N": 22.62, "O": 35.38}, "method": "One cell of this glass, which learned potentials quenched from the melt and DFT then relaxed. One cell's values scatter about the glass's. Springs kept the hot anions from pairing. So fast a quench leaves more disorder than a real glass has, and the composition may really crystallise or unmix. VASP then calculated the cells in r²SCAN+rVV10 at one k-point, without spin. A cell counts as relaxed if no force is over 0.15 eV/Å. A learned potential proposes how the ions follow a strain or a field, and directions in which it slides are pinned. That can leave one cell's modulus a fifth too high. The moduli are Voigt's averages, an upper bound. Neighbours are counted within 1.32 times the cation's usual distance to its three nearest anions, and their means are over the cations. The mean bond length averages each kind of bond's median. The formation energy is from the elements' crystals and molecules, whose runs had their own cutoff and k-meshes, with no correction. The electrons' responses are plain r²SCAN's. The spectrum is of independent electrons on a finer mesh, with the empty bands raised by HSE06's shift. Tauc's line is fitted where α is 30,000 to 200,000 per cm, and no gap is given where it ends well below the cells' lowest transitions. The index is at 633 nm, from ε∞ in a finite field, with that spectrum's dispersion.", "check_against_measurements": {"summary": "Against measurements on dense films and bulk glasses of oxides and oxynitrides, this method's mean error, and its root-mean-square error in a change, were: density 1% low and 5% (45 cases); Young's modulus 18% low and 21% (29 cases); index 1% high and 3% (34 cases); dielectric constant κ 3% low and 37% (76 cases); Tauc gap 13% low and 23% (31 cases, and 1 with no value). Over amorphous materials of all sorts, they were 1% high and 2% for 50 bond lengths, and 1% high and 13% for 53 coordination numbers. No formation energy or thermal conductivity was compared.", "properties": {"density": {"bar": "met", "least_change_taken_as_resolved": "12%"}, "Young's modulus": {"bar": "missed, with an error in a change of 21% (23% among films), against a bar of 11% and 64% for predicting no change", "least_change_taken_as_resolved": "26%"}, "refractive index": {"bar": "missed, with an error in a change of 4.1% among films, against a bar of 3.5% and 19% for predicting no change", "least_change_taken_as_resolved": "7%"}, "dielectric constant κ": {"bar": "missed, with an error in a change of 37% (45% among films), against a bar of 15% and 90% for predicting no change", "least_change_taken_as_resolved": "57%"}, "Tauc gap": {"bar": "missed, with an error in a change of 23%, against a bar of 9% and 39% for predicting no change", "least_change_taken_as_resolved": "26%"}, "mean bond length": {"bar": "missed, with an error in a change of 2.7% among films, against a bar of 2% and 22% for predicting no change", "least_change_taken_as_resolved": "4%"}, "mean coordination number": {"bar": "missed, with an error in a change of 13% (15% among films), against a bar of 10% and 69% for predicting no change", "least_change_taken_as_resolved": "17%"}}}, "atoms_in_the_cell": {"Al": 29, "Hf": 13, "N": 23, "O": 35}, "density_g_per_cm3": 5.631, "youngs_modulus_gpa": 172.576, "mean_coordination": 4.643, "mean_bond_length_angstrom": 1.942, "formation_energy_ev_per_atom": -2.565, "static_dielectric_constant": 12.208, "refractive_index": 2.038, "tauc_gap_ev": 4.158, "bulk_modulus_gpa": 120.554, "shear_modulus_gpa": 68.406, "electronic_dielectric_constant": 4.003, "hse06_gap_between_levels_at_gamma_ev": 3.829, "failures": [], "structure_from_the_learned_potential": {"cubic_cell_side_angstrom": 10.59, "positions_angstrom": {"Al": [[5.224, 6.521, 0.667], [3.698, 6.097, 8.33], [10.274, 9.922, 10.346], [6.703, 0.253, 3.378], [9.371, 9.29, 2.366], [5.635, 10.372, 8.818], [3.218, 3.474, 10.08], [2.409, 0.406, 9.111], [3.813, 3.77, 7.104], [10.51, 3.105, 5.946], [1.043, 0.852, 6.499], [5.468, 3.232, 4.204], [5.983, 5.865, 5.902], [7.982, 4.773, 8.074], [8.563, 5.177, 5.025], [8.678, 1.319, 1.217], [6.079, 2.555, 9.258], [6.368, 7.443, 8.645], [7.694, 4.376, 0.597], [2.288, 5.582, 1.923], [4.669, 8.837, 2.214], [7.281, 9.078, 0.463], [4.094, 6.072, 3.693], [3.515, 8.364, 9.794], [9.154, 3.262, 3.03], [9.192, 6.848, 9.931], [2.354, 8.89, 5.112], [1.25, 5.858, 5.144], [1.723, 8.629, 1.778]], "Hf": [[5.59, 8.89, 5.551], [0.809, 8.31, 7.696], [0.971, 2.653, 0.936], [9.036, 8.174, 5.091], [4.127, 1.106, 6.488], [2.604, 3.073, 3.89], [7.47, 0.876, 6.076], [6.784, 6.579, 2.968], [9.192, 2.24, 8.832], [0.736, 4.714, 8.478], [4.252, 1.547, 1.195], [0.765, 0.479, 3.348], [10.03, 6.072, 2.473]], "N": [[7.57, 3.685, 9.489], [0.289, 9.782, 1.482], [2.442, 5.214, 3.853], [2.642, 1.652, 10.44], [9.13, 0.753, 10.168], [2.452, 1.295, 7.509], [9.991, 1.67, 2.421], [3.333, 8.849, 0.943], [5.583, 5.122, 4.22], [0.976, 9.758, 9.066], [1.073, 6.923, 1.766], [7.289, 9.699, 4.769], [10.089, 6.306, 4.71], [0.153, 3.311, 9.75], [3.972, 2.891, 5.414], [2.837, 4.477, 8.576], [4.853, 6.888, 9.528], [2.338, 4.079, 0.983], [4.831, 7.804, 3.891], [6.165, 7.996, 1.417], [6.669, 1.804, 4.447], [1.093, 1.913, 4.922], [5.856, 10.545, 6.989]], "O": [[0.026, 4.144, 2.415], [1.145, 9.725, 6.139], [6.42, 5.375, 1.258], [7.916, 2.909, 1.617], [3.984, 6.164, 1.875], [8.96, 8.501, 10.578], [7.44, 1.813, 7.827], [10.031, 1.577, 6.953], [2.298, 1.531, 2.462], [4.513, 5.414, 6.874], [9.006, 5.673, 0.629], [4.903, 3.175, 10.573], [6.665, 9.043, 9.362], [4.917, 2.6, 7.888], [9.493, 8.378, 6.962], [3.778, 9.871, 5.507], [0.015, 6.586, 8.892], [7.85, 10.335, 1.872], [9.885, 9.694, 4.028], [5.835, 0.939, 10.134], [7.35, 4.878, 6.448], [5.943, 7.472, 6.931], [3.916, 9.892, 8.946], [9.555, 4.132, 7.481], [9.204, 3.468, 4.848], [1.13, 4.457, 6.323], [4.446, 2.806, 2.796], [2.024, 9.276, 3.462], [8.202, 5.002, 3.222], [7.446, 6.836, 4.976], [5.191, 10.588, 2.452], [1.936, 7.335, 5.88], [7.833, 6.447, 8.801], [8.66, 7.711, 2.751], [2.565, 7.452, 8.52]]}}, "structure_relaxed_by_dft": {"cubic_cell_side_angstrom": 10.553, "positions_angstrom": {"Al": [[5.201, 6.503, 0.664], [3.678, 6.066, 8.303], [10.239, 9.887, 10.3], [6.684, 0.264, 3.371], [9.338, 9.255, 2.346], [5.62, 10.332, 8.768], [3.203, 3.447, 10.069], [2.399, 0.412, 9.053], [3.755, 3.73, 7.087], [10.471, 3.111, 5.943], [1.037, 0.852, 6.46], [5.447, 3.227, 4.194], [5.947, 5.834, 5.884], [7.954, 4.748, 8.045], [8.526, 5.163, 5.012], [8.639, 1.318, 1.226], [6.058, 2.528, 9.227], [6.343, 7.412, 8.609], [7.656, 4.361, 0.604], [2.274, 5.561, 1.911], [4.647, 8.809, 2.206], [7.246, 9.08, 0.448], [4.076, 6.061, 3.684], [3.503, 8.34, 9.746], [9.127, 3.248, 3.029], [9.148, 6.832, 9.906], [2.361, 8.849, 5.087], [1.259, 5.839, 5.149], [1.719, 8.609, 1.745]], "Hf": [[5.592, 8.866, 5.538], [0.796, 8.28, 7.655], [0.944, 2.606, 0.936], [9.002, 8.154, 5.071], [4.127, 1.105, 6.441], [2.597, 3.075, 3.822], [7.495, 0.879, 6.055], [6.758, 6.567, 2.957], [9.159, 2.22, 8.8], [0.74, 4.718, 8.467], [4.217, 1.505, 1.197], [0.773, 0.462, 3.354], [10.002, 6.047, 2.466]], "N": [[7.543, 3.665, 9.463], [0.296, 9.766, 1.47], [2.423, 5.214, 3.831], [2.615, 1.637, 10.394], [9.091, 0.751, 10.143], [2.441, 1.328, 7.464], [9.955, 1.657, 2.427], [3.328, 8.875, 0.918], [5.564, 5.109, 4.2], [0.965, 9.741, 9.004], [1.061, 6.9, 1.706], [7.287, 9.668, 4.736], [10.06, 6.283, 4.708], [0.147, 3.3, 9.719], [3.942, 2.9, 5.378], [2.822, 4.448, 8.575], [4.827, 6.868, 9.493], [2.341, 4.021, 1.033], [4.83, 7.78, 3.864], [6.146, 7.98, 1.404], [6.645, 1.805, 4.455], [1.097, 1.926, 4.896], [5.86, 10.506, 6.946]], "O": [[0.042, 4.122, 2.416], [1.143, 9.693, 6.091], [6.39, 5.359, 1.257], [7.894, 2.904, 1.622], [3.957, 6.161, 1.863], [8.926, 8.483, 10.55], [7.399, 1.812, 7.808], [9.968, 1.551, 6.909], [2.305, 1.475, 2.449], [4.492, 5.364, 6.861], [8.968, 5.646, 0.632], [4.887, 3.143, 10.542], [6.65, 9.007, 9.309], [4.89, 2.572, 7.86], [9.435, 8.37, 6.949], [3.773, 9.844, 5.469], [10.552, 6.582, 8.863], [7.821, 10.307, 1.872], [9.86, 9.655, 4.01], [5.823, 0.906, 10.113], [7.322, 4.852, 6.425], [5.901, 7.434, 6.906], [3.899, 9.855, 8.87], [9.534, 4.108, 7.459], [9.171, 3.456, 4.838], [1.151, 4.444, 6.327], [4.445, 2.774, 2.786], [2.023, 9.21, 3.437], [8.177, 4.985, 3.213], [7.413, 6.823, 4.968], [5.174, 10.552, 2.458], [1.953, 7.312, 5.885], [7.795, 6.41, 8.782], [8.636, 7.682, 2.747], [2.54, 7.415, 8.501]]}}, "run_times": ["melt and quench on the learned potential PET-MAD-S 1.6 (with VASP's single points, to correct its pressure), 6 runs (100 atoms): 3,131 to 8,741 s each on 4 vCPUs (AMD EPYC, Intel Xeon).", "r²SCAN+rVV10 relaxation in VASP, 6 runs (100 atoms): 246 to 717 s each on 16 vCPUs (AMD EPYC, Intel Xeon).", "r²SCAN response to a field in VASP, 4 runs (100 atoms): 1,049 to 1,281 s each on 16 vCPUs (AMD EPYC, Intel Xeon).", "r²SCAN+rVV10 force constants in VASP, 4 runs (100 atoms): 392 to 657 s each on 16 vCPUs (AMD EPYC).", "r²SCAN+rVV10 elastic constants in VASP, 6 runs (100 atoms): 687 to 1,460 s each on 16 vCPUs (AMD EPYC, Intel Xeon).", "HSE06 levels in VASP, 4 runs (100 atoms): 68 to 199 s each on 16 vCPUs (AMD EPYC).", "r²SCAN optical spectrum in VASP, 4 runs (100 atoms): 458 to 608 s each on 16 vCPUs (AMD EPYC)."]}